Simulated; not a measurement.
{"material": "AuIn₂ with Ni on 1 of 7 Au sites and Bi on 6 of 14 In sites", "family": "alloyed compounds of solder joints and wire bonds", "design": {"compound": "AuIn2", "pad_additive": "Ni", "pad_percent": 20, "solder_additive": "Bi", "solder_percent": 40}, "formula": "Au6NiIn8Bi6", "started_from": "a measured structure of the plain compound (Wyckoff, Crystal Structures, volume 1, 1963; Crystallography Open Database 9009001)", "space_group_of_that_start": "Fm-3m", "method": "r²SCAN, at 0 K, with the cell and atoms relaxed and without spin–orbit coupling", "check_against_measurements": {"summary": "For plain compounds the change of volume passed its check against diffraction, where differences between two missed by 1.6 percentage points (root mean square, 106 crystals), or 2.1 for those of Fe and Co (19). So did an additive's effect on it in alloys without Fe or Co, missing by 0.8 in 10 series. The heat was compared with calorimetry on 52 crystals, and on 11 additions, whose effects it missed by 3.7 kJ for each mole of atoms, against a bar of 2.5, and the energy above rivals is unchecked.", "properties": {"change of volume": {"bar": "missed, with an error in an additive's effect of 1.01 percentage points in alloys with Fe or Co, the only ones that missed, against a bar of 1 and 1.7 for predicting no change", "least_change_taken_as_resolved": "2.2 percentage points"}, "heat of reaction": {"bar": "missed, with an error in a change of 11 kJ for each mole of atoms, against a bar of 8 and 27 for predicting no change", "least_change_taken_as_resolved": "11.1 kJ/mol of atoms"}}}, "warnings": "The compound is in the lowest of the ordered structures that were tried, which isn't always the one that is known, and it may form only when hot or under pressure. Most measured compounds of Cu, Ni, Fe and Co give out more heat than is calculated, so a positive heat needn't mean that one doesn't form. The rivals are the elements and a list of binary compounds, calculated in the same way, with no solid solutions or ternary compounds. Phonons aren't tested.", "volume_change_on_forming_from_the_solid_elements_percent": -1.47, "heat_of_formation_kJ_per_mole_of_atoms": -13.06, "energy_above_its_rivals_kJ_per_mole_of_atoms": 4.86, "rivals_lowest_mixture_by_shares_of_the_atoms": {"Bi": 0.286, "Au3In2": 0.298, "AuIn2": 0.321, "NiIn": 0.095}, "largest_move_of_an_atom_on_relaxing_angstrom": 0.61, "largest_strain_of_the_cells_shape_percent": 10.3, "passes_the_test_of_stability": false, "test_of_stability": "On relaxing, no atom moves by over 0.6 Å and the cell's shape strains by at most 12%. The crystal also lies at most 5 kJ for each mole of atoms above its rivals, or, if the compound without additives already lies above its own rivals, at most 5 kJ more than that.", "volume_cubic_angstrom_per_atom": 25.668, "density_g_per_cm3": 10.514, "structure_before_relaxing": {"cell_angstrom": [[8.2528, 0.0, 0.0], [-1.3755, 8.1373, 0.0], [-1.3755, -1.6275, 7.9729]], "symbols": ["Au", "Bi", "Bi", "Au", "In", "Bi", "Au", "In", "In", "Au", "Bi", "In", "Ni", "In", "Bi", "Au", "In", "In", "Au", "Bi", "In"], "fractional_positions": [[0.78571, 0.57143, 0.64286], [0.89286, 0.53571, 0.32143], [0.10714, 0.46429, 0.67857], [0.21429, 0.42857, 0.35714], [0.32143, 0.39286, 0.03571], [0.53571, 0.32143, 0.39286], [0.92857, 0.85714, 0.21429], [0.03571, 0.82143, 0.89286], [0.25, 0.75, 0.25], [0.07143, 0.14286, 0.78571], [0.17857, 0.10714, 0.46429], [0.39286, 0.03571, 0.82143], [0.5, 0.0, 0.5], [0.60714, 0.96429, 0.17857], [0.82143, 0.89286, 0.53571], [0.64286, 0.28571, 0.07143], [0.75, 0.25, 0.75], [0.96429, 0.17857, 0.10714], [0.35714, 0.71429, 0.92857], [0.46429, 0.67857, 0.60714], [0.67857, 0.60714, 0.96429]]}, "structure_after_relaxing": {"cell_angstrom": [[8.0919, 0.0702, -0.468], [-1.2799, 7.75, 0.0336], [-1.813, -1.6063, 8.6961]], "symbols": ["Au", "Bi", "Bi", "Au", "In", "Bi", "Au", "In", "In", "Au", "Bi", "In", "Ni", "In", "Bi", "Au", "In", "In", "Au", "Bi", "In"], "fractional_positions": [[0.7603, 0.57391, 0.70062], [0.91038, 0.52497, 0.30043], [0.08962, 0.47503, 0.69957], [0.2397, 0.42609, 0.29938], [0.32863, 0.38229, 0.0226], [0.56367, 0.30698, 0.39905], [0.9414, 0.86683, 0.20154], [0.02933, 0.82267, 0.91511], [0.28017, 0.77733, 0.25347], [0.0586, 0.13317, 0.79846], [0.19935, 0.11509, 0.46643], [0.38025, 0.02346, 0.81249], [0.5, 0.0, 0.5], [0.61975, 0.97654, 0.18751], [0.80065, 0.88491, 0.53357], [0.6451, 0.27112, 0.03561], [0.71983, 0.22267, 0.74653], [0.97067, 0.17733, 0.08489], [0.3549, 0.72888, 0.96439], [0.43633, 0.69302, 0.60095], [0.67137, 0.61771, 0.9774]]}, "additives_sites": "One ordered arrangement, the lowest that the learned potential PET-MAD found on relaxing candidates. It also gave the starting volume.", "run_times": ["search of arrangements with the learned potential PET-MAD (21 atoms): 76 s on 16 vCPUs (AMD EPYC).", "r²SCAN relaxation of the cell, 2 runs (21 atoms): 2,011 to 2,296 s each on 16 vCPUs (Intel Xeon).", "r²SCAN bands in the DFT code (21 atoms): 325 s on 16 vCPUs (Intel Xeon)."]}